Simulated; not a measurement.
{"formula": "MnGe2", "space_group": "C2/m", "property": "altermagnetism and spin splitting", "method": {"name": "r²SCAN", "program": "dft", "known_error": "Its classing of a given order agreed with a second analysis for all 137 antiferromagnets in our tests, so it is as sure as the calculated order and structure."}, "notes": ["The remaining notes are on the crystal's structure and ground state.", "r²SCAN can give a metal moments that are too large, or that the real one lacks, and can choose the wrong order."], "caution": "The crystal's structure or ground state is in some doubt; see the notes after the results.", "values": {"is_altermagnet": false, "largest_spin_moment_within_a_sphere_μB": 2.95}, "structure": {"cell": {"a": 8.771, "b": 3.472, "c": 7.348, "beta": 119.4}, "sites": [["Mn", "4i", 0.1508, 0, 0.1886], ["Ge", "4i", 0.1624, 0, 0.5513], ["Ge", "4i", 0.4029, 0, 0.1029]], "relaxed_in": "r²SCAN", "starting_structure": "a calculated one from the Alexandria database"}, "ground_state": {"method": "r²SCAN", "program": "dft", "energy_above_hull_meV_per_atom": 203, "magnetic_order": "antiferromagnetic"}, "notes_on_the_results": {"notes": ["In the calculated order, spins are parallel out to 3.47 Å, and opposed in all of the Mn–Mn pairs at 4.30 Å and in all at 4.38 Å. The real crystal's pattern can be another.", "It isn't an altermagnet, since a translation takes one spin's atoms to the other's, which makes the two spins' bands the same at every k-point. None of the orders that were searched is one.", "The remaining notes are on the crystal's structure and ground state.", "Another structure of this formula, one from the Materials Project in space group I4/mcm, lies 31 meV per atom below the crystal."]}}